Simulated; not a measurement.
{"formula": "Sc4Ti2Ge3N3", "space_group": "C2/c", "property": "orbital make-up of the electronic states", "method": {"name": "r²SCAN, with Löwdin's projections of the states", "program": "our DFT code", "known_error": "In our tests on 61 crystals, our DFT code and VASP agreed within 0.05 eV on a centre and 1 point on a share nine times in ten, but another choice of orbitals often changes a share by 10 to 60% of itself, and typically moves a centre by 0.1 eV, or by 0.3 for an early metal's d and 0.7 for a metal's p."}, "notes": ["Our DFT code projects the states on free atoms' orbitals, made orthogonal by Löwdin's method, and our own script averages over energy, so counts and shares are approximate.", "A shell's centre is the mean energy of the middle 80% of its filled states, over all its element's atoms, and its marks are the means around their 10% and 90% points. Its count includes its share of the bonds, so a formally empty shell has one too.", "What a shell has below the lowest energy that is counted, as in the 2s bands of N, O and F, is left out, so its count can be short.", "Energies are from the Fermi level, and states are counted down to −12 eV, or −17 for Ge 4s. A shell may have gaps between its marks, so its centre is a mean and needn't be a level. Weight in a distant band can pull a mark far out, and the centre too.", "Densities of states are of both spins, and are converged to about 5%, except beside narrow peaks and in dips. Those at the Fermi level are averaged over about 0.1 eV, so beside a steep edge they take in its tail.", "The rest of the states lies in shells that aren't named, such as most elements' outer s, or in no orbital, as between the atoms. Most metals' empty p shells aren't projected on, so their neighbours' counts and shares take in part of that weight.", "The d shell of Sc is wide enough to take in part of the neighbours' states, so its weight in the filled states and at the Fermi level can be too high."], "values": {"filled_shells": {"Sc 3d": {"electrons_per_atom": 1.7, "centre_eV": -2.89, "lower_mark_eV": -6.1, "upper_mark_eV": -0.4}, "Ti 3d": {"electrons_per_atom": 2.7, "centre_eV": -2.68, "lower_mark_eV": -5.7, "upper_mark_eV": -0.3}, "Ge 4s": {"electrons_per_atom": 1.5, "centre_eV": -8.81, "lower_mark_eV": -11.4, "upper_mark_eV": -4.9}, "Ge 4p": {"electrons_per_atom": 3.0, "centre_eV": -3.11, "lower_mark_eV": -7.2, "upper_mark_eV": -1.4}, "N 2p": {"electrons_per_atom": 4.2, "centre_eV": -4.78, "lower_mark_eV": -5.8, "upper_mark_eV": -3.8}}, "states_at_the_fermi_level_per_eV_per_atom": 0.31, "mean_states_per_eV_per_atom_in_ranges_from_the_fermi_level": {"−1.5 to 0 eV": 0.32, "−0.3 to 0 eV": 0.34, "0 to 0.3 eV": 0.34, "0 to 1.5 eV": 0.52}, "shares_at_the_fermi_level_percent": {"Ti 3d": 44, "Sc 3d": 37, "Ge 4p": 11, "N 2p": 3, "Ge 4s": 1, "the rest": 4}, "states_at_the_fermi_level_per_eV_per_atom_of_its_element": {"Sc 3d": 0.34, "Ti 3d": 0.81, "Ge 4s": 0.011, "Ge 4p": 0.13, "N 2p": 0.04}}, "structure": {"cell": {"a": 9.542, "b": 5.52, "c": 13.528, "beta": 103.62}, "sites": [["Sc", "8f", 0.1149, 0.0795, 0.0939], ["Sc", "8f", 0.2167, 0.0852, 0.4061], ["Ti", "8f", 0.0579, 0.4157, 0.9201], ["Ge", "4e", 0, 0.8664, 0.25], ["Ge", "8f", 0.1417, 0.4423, 0.2492], ["N", "4c", 0.25, 0.25, 0], ["N", "8f", 0.0814, 0.2555, 0.4999]], "relaxed_in": "r²SCAN", "starting_structure": "a calculated one from the Open Quantum Materials Database"}, "ground_state": {"method": "r²SCAN", "program": "our DFT code", "energy_above_hull_meV_per_atom": 66, "magnetic_order": "none"}, "notes_on_the_results": {"notes": ["Within 1.5 eV of the Fermi level the density of states, per eV and atom and averaged over about 0.1 eV, is highest (0.67) at +1.30 eV. Within 1.5 eV of the Fermi level it is lowest (0.18) at −1.15 eV."]}, "run_times": {"this_property": ["Our DFT code, r²SCAN single point with density of states (24 atoms, 8×8×8 k-mesh, 14×14×14 k-mesh for the density of states): 9.2 min on 16 vCPUs (Intel Xeon)."]}}